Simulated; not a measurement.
{"formula": "Cu3TeS3F", "space_group": "R3m", "property": "elastic stiffness", "method": {"name": "r²SCAN, from the stresses under strains of about 1% with the atoms relaxed, at 0 K", "program": "dft", "known_error": "In our tests of r²SCAN on semiconductors and insulators without moments, the bulk modulus was typically 6% from the measured one (167 crystals), and the shear modulus 4%, mostly too high (57)."}, "notes": ["The constants are the independent ones, in Voigt's notation, with x along a and y in the plane of a and b.", "The first three moduli are a polycrystal's, as Hill's means of Reuss's and Voigt's bounds, and they give the sound speeds and the Debye temperature. The hydrostatic bulk modulus is a single crystal's, in the limit of zero pressure. The minimum conductivity is Cahill's estimate of what vibrations alone would carry in the same solid fully disordered, at high temperature, and isn't the crystal's.", "An elastically stable crystal can still have unstable vibrations.", "The values leave out spin–orbit coupling.", "The remaining notes are on the crystal's structure and ground state.", "r²SCAN puts Cu's and Ag's filled d levels too high, so such a compound's gap is typically 0.6 to 1.1 eV too narrow, and can close."], "values": {"bulk_modulus_GPa": 67.1, "shear_modulus_GPa": 20.5, "young_modulus_GPa": 55.9, "poisson_ratio": 0.36, "elastically_stable": true, "elastic_constants_GPa": {"C11": 108, "C12": 49.4, "C13": 45.5, "C33": 107, "C44": 13.2, "C14": -6.9}, "density_g_per_cm3": 4.87, "hydrostatic_bulk_modulus_GPa": 67.1, "bulk_modulus_bounds_GPa": [67.1, 67.1], "shear_modulus_bounds_GPa": [17.7, 23.4], "universal_anisotropy_index": 1.6, "bulk_over_shear_modulus": 3.27, "young_moduli_along_x_y_z_GPa": [71.9, 71.9, 80.6], "linear_compressibilities_along_x_y_z_per_TPa": [4.83, 4.83, 5.24], "longitudinal_sound_speed_km_per_s": 4.41, "transverse_sound_speed_km_per_s": 2.05, "mean_sound_speed_km_per_s": 2.31, "debye_temperature_K": 260, "minimum_lattice_thermal_conductivity_W_per_m_K": 0.68}, "structure": {"cell": {"a": 7.176, "c": 9.945}, "sites": [["Cu", "9b", 0.1592, 0.8408, 0], ["Te", "3a", 0, 0, 0.6603], ["S", "9b", 0.1719, 0.8281, 0.7723], ["F", "3a", 0, 0, 0.3532]], "relaxed_in": "r²SCAN", "starting_structure": "a calculated one from the Open Quantum Materials Database"}, "ground_state": {"method": "r²SCAN", "program": "dft", "energy_above_hull_meV_per_atom": 91, "magnetic_order": "none"}, "run_times": {"this_property": ["r²SCAN relaxation in a fixed cell for the elastic constants, 5 runs (8 atoms, 500 k-points): from 12 s (4 steps) to 63 s (6 steps) on 16 vCPUs, summing to 2.8 min.", "r²SCAN single point for the elastic constants (8 atoms, 500 k-points): 10 s on 4 vCPUs (AMD EPYC).", "Together these used 45 vCPU-minutes."]}}